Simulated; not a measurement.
{"formula": "FeVO4", "space_group": "Cmcm", "property": "infrared spectrum", "method": {"name": "r²SCAN+U (U = 2.5 eV on Fe and 1 eV on V), from the harmonic vibrations at Γ and the Born charges, with those charges from Berry phases, and with the electronic permittivity in HSE06", "program": "dft", "known_error": "In our tests of r²SCAN on 200 measured infrared and Raman lines of 41 crystals, half of the frequencies were within 1.6% and nine in ten within 7%, soft ones worst, but no intensity was compared with a measurement; none of those tests was on a magnet."}, "notes": ["In our tests HSE06's electronic permittivity was 5% below the measured one in MnO, and 7 to 25% below PBEsol+U's in four oxides.", "By symmetry, the optical modes are 5Ag + 4B1g + 2B2g + 4B3g, seen in Raman spectra alone; 5B1u + 6B2u + 4B3u, seen in infrared spectra alone; and 3Au, seen in neither.", "The lines are at their harmonic, transverse frequencies. Stability away from Γ wasn't calculated. Intensities are areas, averaged over directions and for a mole of the formula as it's written. A relative one has the largest as 100, and is null where symmetry forbids the line. Brackets give the direction of the field that is absorbed. Only the main shares of the kinetic energy are given. A line with no motion named may still stretch bonds.", "The remaining notes are on the crystal's structure and ground state.", "In our tests on oxides, the gap in r²SCAN with a U missed measured ones by 0.5 eV on average, and was about as often too wide as too narrow.", "r²SCAN+U can choose the wrong magnetic order, or give one to a crystal that really has none."], "structure": {"cell": {"a": 5.606, "b": 8.255, "c": 6.191}, "sites": [["Fe", "4a", 0, 0, 0], ["V", "4c", 0, 0.3573, 0.25], ["O", "8f", 0, 0.2382, 0.0341], ["O", "8g", 0.2363, 0.977, 0.25]], "relaxed_in": "r²SCAN+U (U = 2.5 eV on Fe and 1 eV on V)", "starting_structure": "a measured one from the Crystallography Open Database"}, "values": {"infrared_active_lines": 15, "strongest_line_cm-1": 643, "its_intensity_km_per_mol": 1962, "total_intensity_km_per_mol": 7350, "highest_polar_longitudinal_frequency_cm-1": 1014, "lines": [{"frequency_cm-1": 155, "symmetry": "Au", "relative_intensity": null, "raman_active": false, "kinetic_energy": "Fe 99%"}, {"frequency_cm-1": 159, "symmetry": "B1u (∥ c)", "relative_intensity": 3, "raman_active": false, "kinetic_energy": "Fe 63%, O 36%"}, {"frequency_cm-1": 160, "symmetry": "B3g", "relative_intensity": null, "raman_active": true, "kinetic_energy": "O 54%, V 46%", "motion": "shifts VO₄ groups"}, {"frequency_cm-1": 175, "symmetry": "B1u (∥ c)", "relative_intensity": 6, "raman_active": false, "kinetic_energy": "Fe 68%, V 23%"}, {"frequency_cm-1": 189, "symmetry": "B1g", "relative_intensity": null, "raman_active": true, "kinetic_energy": "O 75%, V 25%"}, {"frequency_cm-1": 206, "symmetry": "B3u (∥ a)", "relative_intensity": 6, "raman_active": false, "kinetic_energy": "O 78%, Fe 21%", "motion": "turns VO₄ groups"}, {"frequency_cm-1": 220, "symmetry": "B1g", "relative_intensity": null, "raman_active": true, "kinetic_energy": "O 73%, V 27%"}, {"frequency_cm-1": 227, "symmetry": "Ag", "relative_intensity": null, "raman_active": true, "kinetic_energy": "V 54%, O 46%", "motion": "shifts VO₄ groups"}, {"frequency_cm-1": 227, "symmetry": "Au", "relative_intensity": null, "raman_active": false, "kinetic_energy": "O 100%"}, {"frequency_cm-1": 273, "symmetry": "B2g", "relative_intensity": null, "raman_active": true, "kinetic_energy": "O 100%", "motion": "turns VO₄ groups"}, {"frequency_cm-1": 273, "symmetry": "B2u (∥ b)", "relative_intensity": 24, "raman_active": false, "kinetic_energy": "Fe 70%, O 24%"}, {"frequency_cm-1": 290, "symmetry": "B3u (∥ a)", "relative_intensity": 41, "raman_active": false, "kinetic_energy": "O 55%, Fe 43%", "motion": "stretches Fe–O"}, {"frequency_cm-1": 331, "symmetry": "B3u (∥ a)", "relative_intensity": 0, "raman_active": false, "kinetic_energy": "O 72%, V 26%", "motion": "bends VO₄ groups"}, {"frequency_cm-1": 339, "symmetry": "B2u (∥ b)", "relative_intensity": 0, "raman_active": false, "kinetic_energy": "Fe 67%, V 21%"}, {"frequency_cm-1": 351, "symmetry": "B1u (∥ c)", "relative_intensity": 25, "raman_active": false, "kinetic_energy": "O 73%, Fe 26%", "motion": "turns VO₄ groups"}, {"frequency_cm-1": 366, "symmetry": "Ag", "relative_intensity": null, "raman_active": true, "kinetic_energy": "O 94%", "motion": "bends VO₄ groups"}, {"frequency_cm-1": 371, "symmetry": "B3g", "relative_intensity": null, "raman_active": true, "kinetic_energy": "O 78%, V 22%", "motion": "bends VO₄ groups"}, {"frequency_cm-1": 375, "symmetry": "B2g", "relative_intensity": null, "raman_active": true, "kinetic_energy": "O 100%", "motion": "bends VO₄ groups"}, {"frequency_cm-1": 388, "symmetry": "B2u (∥ b)", "relative_intensity": 5, "raman_active": false, "kinetic_energy": "O 69%, Fe 18%", "motion": "bends VO₄ groups"}, {"frequency_cm-1": 396, "symmetry": "B1g", "relative_intensity": null, "raman_active": true, "kinetic_energy": "O 89%", "motion": "bends VO₄ groups"}, {"frequency_cm-1": 396, "symmetry": "B1u (∥ c)", "relative_intensity": 8, "raman_active": false, "kinetic_energy": "O 78%", "motion": "bends VO₄ groups"}, {"frequency_cm-1": 402, "symmetry": "Au", "relative_intensity": null, "raman_active": false, "kinetic_energy": "O 99%", "motion": "stretches Fe–O"}, {"frequency_cm-1": 409, "symmetry": "Ag", "relative_intensity": null, "raman_active": true, "kinetic_energy": "O 93%", "motion": "bends VO₄ groups"}, {"frequency_cm-1": 424, "symmetry": "B2u (∥ b)", "relative_intensity": 20, "raman_active": false, "kinetic_energy": "O 90%", "motion": "bends VO₄ groups"}, {"frequency_cm-1": 437, "symmetry": "B3g", "relative_intensity": null, "raman_active": true, "kinetic_energy": "O 100%", "motion": "stretches Fe–O"}, {"frequency_cm-1": 643, "symmetry": "B3u (∥ a)", "relative_intensity": 100, "raman_active": false, "kinetic_energy": "O 57%, V 41%", "motion": "stretches V–O antisymmetrically"}, {"frequency_cm-1": 645, "symmetry": "B1g", "relative_intensity": null, "raman_active": true, "kinetic_energy": "O 63%, V 37%", "motion": "stretches V–O antisymmetrically"}, {"frequency_cm-1": 730, "symmetry": "B2u (∥ b)", "relative_intensity": 46, "raman_active": false, "kinetic_energy": "O 79%, V 20%", "motion": "stretches V–O"}, {"frequency_cm-1": 748, "symmetry": "Ag", "relative_intensity": null, "raman_active": true, "kinetic_energy": "O 77%, V 23%", "motion": "stretches V–O antisymmetrically"}, {"frequency_cm-1": 847, "symmetry": "B1u (∥ c)", "relative_intensity": 56, "raman_active": false, "kinetic_energy": "O 67%, V 33%", "motion": "stretches V–O antisymmetrically"}, {"frequency_cm-1": 916, "symmetry": "B3g", "relative_intensity": null, "raman_active": true, "kinetic_energy": "O 69%, V 31%", "motion": "stretches V–O antisymmetrically"}, {"frequency_cm-1": 923, "symmetry": "Ag", "relative_intensity": null, "raman_active": true, "kinetic_energy": "O 91%", "motion": "stretches V–O"}, {"frequency_cm-1": 927, "symmetry": "B2u (∥ b)", "relative_intensity": 34, "raman_active": false, "kinetic_energy": "O 88%", "motion": "stretches V–O"}]}, "ground_state": {"method": "r²SCAN+U", "program": "dft", "energy_above_hull_meV_per_atom": 4, "magnetic_order": "antiferromagnetic"}, "notes_on_the_results": {"notes": ["The Born charges, as means over directions and each element's atoms, are 4.34 for Fe, 4.35 for V and −2.17 for O."]}, "run_times": {"this_property": ["r²SCAN+U finite-difference Γ-point phonons with their ground state (24 atoms, 72 k-points, spin-polarised): 11 min on 16 vCPUs (AMD EPYC).", "r²SCAN+U single point with Berry-phase polarisation, 14 runs (24 atoms, 100 k-points, spin-polarised): 60 s to 2.5 min each on 16 vCPUs (AMD EPYC), summing to 27 min.", "HSE06 single point (24 atoms, 24 k-points, spin-polarised): 34 s on 16 vCPUs (AMD EPYC).", "HSE06 DFPT permittivity and Born charges with their ground state (24 atoms, 24 k-points, spin-polarised): 15 min on 32 vCPUs (AMD EPYC).", "Together these used 18 vCPU-hours."]}}